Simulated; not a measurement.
{"formula": "La3YO6", "space_group": "R-3", "property": "barrier to an ion's migration", "of": {"ion": "La", "charge": 3, "mechanism": "interstitial", "path": "the easiest"}, "method": {"name": "HSE06 in a supercell, on paths from nudged elastic bands in the learned potential PET-MAD", "program": "The DFT code, with UPET 0.3.1 and ASE 3.30 for the paths", "known_error": "In our tests on 21 barriers of charged defects in insulators, nearly all of them vacancies, HSE06 missed the measured one by 0.16 eV on average and was too low in 17, where r²SCAN missed by 0.13 eV; none of those had a charge of over 2, for which supercells err more."}, "notes": ["The barrier is the least energy, above the lowest form of one isolated interstitial, at which the hops that were found join into an endless path. The energy to make the interstitial, its binding to other defects, and zero-point motion are left out.", "The potential's own figures and the hops' lengths come from structures that the learned potential PET-MAD relaxed and DFT didn't. The potential was trained on r²SCAN, and has no notion of charge.", "HSE06 samples the supercell's whole zone with one special k-point.", "The limiting hop is that of DFT's path, and needn't be the one that sets the potential's own barrier.", "The search follows a limited number of forms and hops, and can miss a lower path.", "Fixed settings of the search for hops, unless a run says otherwise: BFGS relaxes the defect's forms to 0.015 eV/Å or for 150 steps, whichever comes first. Each hop is first relaxed halfway along, in up to 5 of the roomiest ways past the atoms in between. Only hops that may bear on a barrier, and a few more, get a band, by one of those ways. Another way gets one only if its middle lies below that band's top, so a lower way can be missed. A band starts with 5 to 9 images between its ends, and has springs of 1 eV/Å² and the improved tangent. FIRE moves it to 0.3 eV/Å or for 25 steps, and then, with its top image climbing and looser limits for the others, to 0.04 eV/Å or for 80 steps. A band that passes a resting place is split there. A top image that hasn't settled is then moved on its own, by BFGS. A hop is given up if its ends relax to other places, if over 0.12 eV/Å is left on its top image, or if an atom jumps over 2.2 Å between images. In a larger cell BFGS relaxes each form and saddle to 0.01 eV/Å or for 110 steps, with a saddle kept from moving along its unstable mode, or along its band if none is found. It counts as lost there if its fastest atom's distance to one of its 4 nearest neighbours changes by over 0.3 Å. Any band still running 120 minutes into the search is stopped, and so is any relaxation at 180 minutes.", "Fixed settings of the denser bands in PET-MAD: up to 12 hops that still have no saddle, and may decide the easiest path or the barrier that was asked for, get such bands from two starts, and keep the lower. Those have 7 to 35 images between their ends, whatever number the run has set, and springs of 5 eV/Å². FIRE moves them whole for up to 250 steps, and only then do their top images climb, by BFGS. They are given up 220 minutes into the search, and in this potential the search's other two limits on time are 180 minutes longer than usual.", "Fixed settings of DFT's correction of a hop: it takes up to 10 quasi-Newton steps, which start from the potential's force constants and move no atom over 0.2 Å. They end once the next is predicted to change the energy by under 0.02 eV, or 0.06 after the last that is allowed, and that change is added. A saddle whose first forces reach 0.15 eV/Å (rms) is also tested by a step off it, if any step is left. HSE06 takes its own such steps after the semilocal functional's, from that one's geometry and force constants wherever it has settled the cell.", "The remaining notes are on the crystal's structure and ground state.", "The gap in r²SCAN is typically 20 to 30% too narrow, by our tests."], "caution": "Some of these results are doubtful; see the notes after them.", "structure": {"cell": {"a": 10.145, "c": 11.787}, "sites": [["La", "18f", 0.0384, 0.2661, 0.2089], ["Y", "3a", 0, 0, 0], ["Y", "3b", 0, 0, 0.5], ["O", "18f", 0.0274, 0.1845, 0.8776], ["O", "18f", 0.0303, 0.2121, 0.4056]], "relaxed_in": "r²SCAN", "starting_structure": "a calculated one from the Alexandria database"}, "values": {"barrier_eV": 1.36, "path_crosses_the_crystal": "in the ab plane", "hops_calculated_in_DFT": [{"between": "form B and form A", "length_Å": 2.7, "saddle_above_the_lowest_form_eV": 1.36}, {"between": "form A and form A", "length_Å": 4.26, "direction": "along ⟨1 0 −2⟩", "saddle_above_the_lowest_form_eV": 1.58}, {"between": "form B and form A", "atoms_move_by_Å": [2.9, 2.73], "saddle_above_the_lowest_form_eV": 1.59}, {"between": "form A and form A", "atoms_move_in_step": false, "atoms_move_by_Å": [2.85, 2.27], "saddle_above_the_lowest_form_eV": 1.77}], "energy_above_the_lowest_form_eV": {"form B": 0.0, "form A": 0.18}, "neighbours_of_the_moving_ion": {"at_the_limiting_saddle": "3 O at 2.16 to 2.25 Å, 1 more O at 2.72 Å and 1 Y at 3.15 Å", "nearest_other_atom_there": "La at 2.97 Å", "nearest_O_there_had_they_not_moved": "2.12 to 2.25 Å"}, "by_the_learned_potential_alone": {"barrier_without_size_correction_eV": 1.43, "energies_along_the_limiting_hop_without_size_correction_eV": [0.07, 0.36, 1.11, 1.51, 1.01, 0.28, 0.07], "limiting_hop_bows_by_Å": 0.2}}, "ground_state": {"method": "r²SCAN", "program": "dft", "energy_above_hull_meV_per_atom": 4, "magnetic_order": "none"}, "notes_on_the_results": {"notes": ["The supercell has 60 atoms and repeats every 10.1 Å, with the crystal's lattice held. The interstitial is made by adding La³⁺, against a uniform background charge, so no polaron goes with it. A real interstitial may take a lower charge than that. The lattice is r²SCAN's, and HSE06's own could give another barrier. The potential has no notion of charge, so its own energies may be those of another charge.", "As the potential relaxes it in this supercell, without DFT, the interstitial can rest in several forms. Form A is at (0.05, 0.44, 0.33), with 6 O at 2.37 to 2.54 Å, 1 more O at 3.25 Å, 2 Y at 3.43 Å and 5 La at 3.09 to 3.40 Å. Form B, which is 0.05 eV higher, is at (0.00, 0.00, 0.30), with 6 O at 2.36 to 2.50 Å, 2 Y at 2.98 to 3.44 Å and 3 La at 3.08 Å.", "The potential's figures are counted from its own lowest form, which it puts 0.07 eV below the one that is lowest in HSE06.", "The path also needs 1 other kind of hop, with a lower saddle, which this calculation left to the potential.", "The barrier isn't corrected for the strain between the defect and its periodic copies, which is often worth 0.1 eV. The potential's correction, from a cell of 180 atoms (15.6 Å), wasn't applied, since the potential misses HSE06's energy for a form or saddle here by over 0.2 eV. With the larger cell's energies, the potential's own barrier would go from 1.43 to 1.28 eV. No elastic band was run there, and its forms and saddles were only relaxed again, so one of them may have turned into another.", "For comparison, r²SCAN by the DFT code puts the limiting saddle 1.29 eV above the same form of the interstitial, in the same supercell, where HSE06 has 1.36.", "On the interstitial and the saddle as r²SCAN had relaxed them, HSE06 found forces of 0.07 and 0.07 eV/Å (rms), for which the change from relaxing, under 0.02 eV, was only estimated.", "Of 32 candidate hops, the potential has a finished band for 27. The search dropped 1 of the 32 beforehand, for lying over about 5 eV halfway or for sliding to another resting place. With no correction for the cell's size, it has the limiting hop's top at 1.51 eV. The lowest hops that this calculation left to the potential are one from form B to form A, in which 2 atoms move together, by 2.74 and 2.27 Å, with its top at 0.78 eV; one from form A to form A, in which 2 atoms move, but not in step, by 3.20 and 2.85 Å, at 1.63 eV; one from form B to form A, in which 2 atoms move together, by 3.20 and 2.73 Å, at 1.64 eV. Those with no finished band include one from form A to form A, in which 2 atoms move, by 3.12 and 2.85 Å, whose roughly relaxed middle lies at 2.93 eV.", "HSE06's barrier was sought only for the easiest path. In the semilocal functional, the easiest path takes 1.29 eV, and joining hops into one network in all three directions takes 1.51 eV, by a calculation that rests partly on structures which only the potential relaxed.", "In the supercell the potential has 1.43 eV for the saddle that limits its own easiest path, and on the same structures, with no atom moved, a second potential, PET-OMat, has 1.39 eV.", "The remaining notes are on the crystal's structure and ground state.", "Learned potentials relaxed some other structures of this formula and put them higher, and DFT didn't calculate them, so one may still be lower."]}, "run_times": {"this_property": ["HSE06 single point, 11 runs: from 13 s (20 atoms, 3×3×3 k-mesh) to 44 s (61 atoms, 1 k-point, charged cell) on 16 vCPUs (AMD EPYC), summing to 6.8 min.", "r²SCAN single point (20 atoms, 3×3×3 k-mesh): 5 s on 4 vCPUs (AMD EPYC 9R05).", "The learned potential PET-MAD, relaxations and nudged elastic bands for an interstitial's hops, then single points of the smaller cell in PET-OMat (61 atoms, at least 27 paths, minima and saddles relaxed again with 181 atoms): 4.4 h on 16 vCPUs (AMD EPYC).", "The learned potential PET-MAD, finite-difference Hessian to precondition DFT's steps, 6 runs (61 atoms): 38 to 73 s each on 4 vCPUs (AMD EPYC), summing to 5.8 min.", "r²SCAN single point, 24 runs (61 atoms, 1 k-point, charged cell): 17 to 24 s each on 4 vCPUs (AMD EPYC), summing to 8.3 min.", "Together these used 74 vCPU-hours."]}}